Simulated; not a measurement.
{"formula": "Cs2TlPaBr8", "space_group": "P2/m", "property": "Bader charges", "method": {"name": "r²SCAN+rVV10, with Bader's analysis of the density", "program": "our DFT code", "known_error": "In our tests on over 100 crystals, our DFT code's and VASP's mean charges of an element differed by 0.01 e in the median, and by about 0.3 e at most, in perchlorates, where our DFT code's match a calculation with all the electrons."}, "notes": ["Sites are numbered by element in the order of the structure's list, and are given only where an element's atoms differ by 0.05 e or more.", "A Bader charge is not an oxidation state: in a salt it's usually smaller, and in an alloy it also counts how the atoms share the space.", "Our own script averages the atoms' charges, and gives any maximum of the density on a bond between two like atoms of a non-metal or metalloid to those atoms.", "The values leave out spin–orbit coupling.", "The remaining notes are on the crystal's structure and ground state.", "Few compounds of Pa have been made, so a missing competing phase is likelier than usual.", "Where empty 5f levels set the gap, that in r²SCAN+rVV10 can be far narrower than a hybrid functional's, and we haven't tested it against measurement.", "With spin–orbit coupling a gap in r²SCAN+rVV10 is usually too narrow, so it needn't be nearer the real one than the gap without."], "structure": {"cell": {"a": 6.182, "b": 9.6, "c": 8.79, "beta": 84.83}, "sites": [["Cs", "2i", 0, 0.2458, 0], ["Tl", "1g", 0.5, 0, 0.5], ["Pa", "1h", 0.5, 0.5, 0.5], ["Br", "2m", 0.2189, 0, 0.2227], ["Br", "2n", 0.3165, 0.5, 0.2282], ["Br", "4o", 0.2287, 0.297, 0.6116]], "relaxed_in": "r²SCAN+rVV10", "starting_structure": "a calculated one from the Alexandria database"}, "values": {"mean_charges_e": {"Cs": 0.86, "Tl": 0.72, "Pa": 2.43, "Br": -0.61}, "charges_of_unlike_sites_e": {"Br1": -0.78, "Br2": -0.59, "Br3": -0.53}, "mean_basin_volumes_Å3": {"Cs": 40.1, "Tl": 34.4, "Pa": 19.0, "Br": 42.7}}, "ground_state": {"method": "r²SCAN+rVV10", "program": "our DFT code", "energy_above_hull_meV_per_atom": 131, "magnetic_order": "none"}, "notes_on_the_results": {"notes": ["The basins leave out 9% of the cell, where the density is under 0.001 electrons per bohr³."]}, "run_times": {"this_property": ["Our DFT code, r²SCAN+rVV10 single point with Bader charges (12 atoms, 72 k-points): 18 s on 16 vCPUs (Intel Xeon)."]}}